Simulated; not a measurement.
{"formula": "LiCoO2", "space_group": "R-3m", "property": "the thermal expansion, the Grüneisen parameter, and the volume and bulk modulus when warm", "method": {"name": "quasi-harmonic phonons, starting from the crystal as relaxed in r²SCAN+U (U = 2.3 eV on Co)", "program": "The DFT code; the learned potential PET-OMAD; the learned potential PET-MAD; the learned potential PET-OMat", "settings": {"functional": "PBEsol", "axes": false}, "run_in": "PBEsol", "by_quantity": ["bulk modulus: PBEsol, Reuss's bound at 300 K, on the crystal relaxed again in that", "Grüneisen parameter: PBEsol, quasi-harmonic to first order, at 300 K, on the crystal relaxed again in that", "heat capacity: PBEsol, quasi-harmonic to first order, at constant pressure, with the electrons' part, if any, at 300 K, on the crystal relaxed again in that", "linear thermal expansion: PBEsol, quasi-harmonic to first order, at 300 K, on the crystal relaxed again in that; a mean over directions", "mean linear thermal expansion: PBEsol, quasi-harmonic to first order, on the crystal relaxed again in that; a mean over directions"], "in_general": "Phonons at a few wavevectors are calculated with the crystal pulled and pushed, after relaxing it in the chosen functional. Grüneisen's relation gives the expansion, at the volume of 0 K. Further anharmonicity and magnetic disorder are left out. For 50 simple crystals at 300 K, PBEsol and r²SCAN were typically 5–10% off measurement, and one time in ten a quarter off (Adachi, 2009; Corruccini and Gniewek, 1961; others). The DFT code gives the forces and stresses. Our own scripts take the compliance and the phonons by finite differences, and sum over the modes. Learned potentials, on structures that they relaxed, usually guide the choice of wavevectors and swelling.", "caveats": ["Learned potentials only chose its wavevectors and screened its stability.", "Here the full approximation takes each frequency as a straight line in the strain. In our test on seven cubic crystals, a fifth to a third of its rise over the first-order value came from that simplification.", "This first-order formula was chosen here over the full quasi-harmonic one because it matched measured expansions better, and this crystal may have been among those compared."]}, "caution": "Some of these results are doubtful; see the notes after them.", "structure": {"cell": {"a": 2.807, "c": 14.002}, "sites": [["Li", "3a", 0, 0, 0], ["Co", "3b", 0, 0, 0.5], ["O", "6c", 0, 0, 0.2398]], "relaxed_in": "r²SCAN+U (U = 2.3 eV on Co)", "starting_structure": "a measured one from the Crystallography Open Database"}, "values": {"mean_linear_thermal_expansion_at_300_K_by_PBEsol_in_10⁻⁶/K": 12.5, "mean_linear_thermal_expansion_from_300_to_1000_K_by_PBEsol_in_10⁻⁶/K": 15.1, "mean_Grüneisen_parameter_at_300_K_by_PBEsol": 1.44, "thermal_pressure_coefficient_at_300_K_by_PBEsol_in_MPa/K": 5.43, "Reuss_bulk_modulus_at_300_K_by_PBEsol_in_GPa": "141.8 (and 152.1 at 0 K without vibrations)", "heat_capacity_at_constant_pressure_at_300_K_by_PBEsol_in_J/(K·mol_of_atoms)": 18.5, "volume_at_300_K_with_vibrations_by_PBEsol_in_Å³_per_atom": "8.04 (and 7.90 without them)", "mean_linear_thermal_expansion_at_300_K_in_the_full_quasi-harmonic_approximation_by_PBEsol_in_10⁻⁶/K": 13.2, "share_of_the_positive_part_of_the_expansion_at_300_K_that_modes_with_a_negative_Grüneisen_parameter_cancel_by_PBEsol_in_%": 0}, "notes_on_the_results": {"notes": ["Thermal expansion, quasi-harmonic to first order, in the DFT code with PBEsol, after relaxing the crystal again in that method, to 7.90 Å³ per atom. The calculation is without spin, as the crystal had no moments in r²SCAN+U. The phonons are frozen waves at 2 special wavevectors, in supercells of up to 16 atoms, with the crystal pulled and pushed by up to 0.8%. The wavevectors were chosen by the learned potentials PET-OMAD and PET-MAD, which give 14.1 and 11.9 × 10⁻⁶/K for the mean coefficient, on structures that the potentials relaxed and DFT didn't. In our tests such a set typically missed a denser one's mean coefficient by 1%, and one time in ten by 4%.", "At 300 K the mean linear coefficient is 12.5 × 10⁻⁶/K. The mean coefficient is 3.3 at 100 K, 9.4 at 200 K, 14.0 at 400 K, 14.8 at 500 K, 15.6 at 700 K and 16.0 at 1000 K, and averages 15.1 from 300 to 1000 K. By 1300 K its mean length has changed by over 1.7%, beyond which this first-order theory isn't trusted. At face value, and if the crystal stays solid, it gives 16.2 at 1300 K. The modes and the stiffness are kept as at 0 K, so a real crystal's coefficient usually rises further when hot.", "At 300 K the coefficient is the mean Grüneisen parameter, 1.44, times the heat capacity, 3.78 J/(K cm³), over three times the bulk modulus, 144.9 GPa by Reuss's bound, all at the volume that zero-point motion gives at 0 K. The first two multiply to the thermal pressure coefficient, by which the pressure rises at fixed volume: 5.43 MPa/K. The full quasi-harmonic approximation, which lets the crystal soften as it swells, gives 13.2 × 10⁻⁶/K, and in insulators tends to overshoot. Here the full approximation takes each frequency as a straight line in the strain. In our test on seven cubic crystals, a fifth to a third of its rise over the first-order value came from that simplification.", "The lowest third of the modes, at 253 cm⁻¹ on average and with 42% of their kinetic energy on Co, have a Grüneisen parameter of 1.60, and add 5.6 × 10⁻⁶/K to the mean coefficient. For the middle third (417 cm⁻¹, 46% on O) those are 1.62 and 4.7, and for the highest (543 cm⁻¹, 84% on O) 0.97 and 2.2. In our test, a finer set of wavevectors typically moved such a parameter by under 0.1, but by up to 0.4, and a frequency by up to 6%. No mode at these wavevectors has a negative Grüneisen parameter.", "Zero-point motion changes the static crystal's volume by +1.31%, and warming to 300 K by a further +0.56%, which makes 8.04 Å³ per atom. That takes the bulk modulus from the static crystal's 152.1 GPa to 141.8. The heat capacity at 300 K is 18.2 J/(K·mol of atoms) at constant volume, and 18.5 at constant pressure.", "The calculated modes' frequencies follow, in cm⁻¹ at the volume of 0 K, with each one's Grüneisen parameter under an even pressure in brackets. At q = (0, 1/4, 1/2), which stands for 50.0% of the zone: 143 (1.72), 174 (1.02), 246 (3.20), 272 (0.80), 329 (2.12), 359 (2.67), 469 (1.09), 484 (1.12), 515 (0.98), 520 (1.11), 559 (0.78), 611 (0.94). At q = (1/4, 1/4, 0), which stands for 50.0% of the zone: 238 (1.15), 298 (1.44), 326 (1.36), 338 (2.96), 362 (1.55), 394 (1.00), 455 (1.02), 474 (1.19), 515 (0.87), 527 (1.13), 527 (1.00), 568 (0.89). Here q is in the reciprocal axes of the conventional cell.", "In DFT the crystal is stable at the wavevectors that were calculated, near the volume that zero-point motion gives it, and hasn't been tested elsewhere. It is stable throughout the zone in the learned potentials PET-OMAD, PET-MAD and PET-OMat, on structures that the potentials relaxed and DFT didn't. Left out are defects, melting and other changes of phase, and any anharmonicity beyond the modes' shift with strain."], "on_the_method": {"caveats": ["The wavevectors were chosen by the learned potentials PET-OMAD and PET-MAD, which give 14.1 and 11.9 × 10⁻⁶/K for the mean coefficient, on structures that the potentials relaxed and DFT didn't. In our tests such a set typically missed a denser one's mean coefficient by 1%, and one time in ten by 4%.", "For the middle third (417 cm⁻¹, 46% on O) those are 1.62 and 4.7, and for the highest (543 cm⁻¹, 84% on O) 0.97 and 2.2. In our test, a finer set of wavevectors typically moved such a parameter by under 0.1, but by up to 0.4, and a frequency by up to 6%."]}}, "run_times": {"this_calculation": ["PBEsol single point, 12 runs (4 atoms): from 1 s (256 k-points) to 6 s (1,728 k-points) on 4 vCPUs (Intel Xeon), summing to 37 s.", "PBEsol single point, 16 runs (16 atoms): from 10 s (448 k-points) to 40 s (432 k-points) on 16 vCPUs (Intel Xeon), summing to 5.8 min.", "PBEsol relaxation (4 atoms, 500 k-points, 5 steps): 4 s on 4 vCPUs (Intel Xeon).", "The learned potential PET-OMAD, relaxation, and quasi-harmonic phonons in supercells (4-atom unit cell): 25 s on 4 vCPUs (AMD EPYC).", "The learned potential PET-MAD, relaxation, and quasi-harmonic phonons in supercells (4-atom unit cell): 34 s on 4 vCPUs (AMD EPYC).", "The learned potential PET-OMat, relaxation, and quasi-harmonic phonons in supercells (4-atom unit cell): 26 s on 4 vCPUs (AMD EPYC).", "Together these used 1.7 vCPU-hours."]}}